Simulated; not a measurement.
{"formula": "PbBiO2Cl", "space_group": "Cmcm", "property": "relaxed structure and ground state", "method": {"name": "r²SCAN", "program": "VASP 6.6.1", "in_general": "The crystal is relaxed with density functional theory in VASP, a plane-wave PAW code, using r²SCAN, a meta-GGA functional, with spin. DFT starts from a learned potential's guess (PET-MAD or PET-OMat) where that lies near the starting structure, and from the starting structure too where the guess goes far. A few collinear magnetic orders are tried wherever a moment survives, and the relaxation keeps the starting symmetry unless such an order lowers it. All this is at 0 K, for perfectly ordered crystals, without zero-point energy, spin–orbit coupling, a Hubbard U or long-range dispersion forces. VASP gives the energies, forces and stresses, and our own optimiser moves the atoms and the cell, with the stress corrected for the finite cutoff.", "caveats": ["Spin–orbit coupling, which is left out, may narrow this gap. In our tests on 266 insulators with bismuth, pooled over methods from PBE and r²SCAN to hybrids and G₀W₀, it took 0.45 eV off the gap in the median, and up to 1.7."]}, "values": {"volume_Å3_per_atom": 19.78, "density_g_per_cm3": 8.12, "formation_energy_eV_per_atom": -1.428, "cohesive_energy_eV_per_atom": 3.82, "band_gap_eV": 2.56, "least_direct_gap_eV": 2.57, "magnetic_order": "none"}, "structure": {"cell": {"a": 5.653, "b": 12.504, "c": 5.596}, "sites": [["Pb", "4c", 0, 0.1066, 0.25], ["Bi", "4c", 0, 0.4118, 0.25], ["O", "8e", 0.2633, 0, 0], ["Cl", "4c", 0, 0.755, 0.25]], "relaxed_in": "r²SCAN", "starting_structure": "a measured one from the Crystallography Open Database", "before_relaxation": {"space_group": "Cmcm", "cell": {"a": 5.627, "b": 12.425, "c": 5.575}, "sites": [["Pb", "4c", 0, 0.115, 0.25], ["Bi", "4c", 0, 0.41, 0.25], ["O", "8e", 0.25, 0, 0], ["Cl", "4c", 0, 0.75, 0.25]]}}, "measured": ["Measured at an unlisted temperature: a = 5.627 Å, b = 12.425 Å and c = 5.575 Å (Arkiv for Mineralogi och Geologi 2, 565, 1960; COD 9012425). The relaxed volume is 1.5% larger. In the measured cell, the relaxed fractional coordinates put every atom within 0.11 Å of its measured place."], "notes_on_the_results": {"notes": ["Relaxed PbBiO₂Cl: space group Cmcm, 10 atoms in the primitive cell, 19.78 Å³ per atom, 8.12 g/cm³", "Neighbours: Pb has 4 O at 2.44 Å and 4 Cl (2 at 3.29 and 2 at 3.38 Å). Bi has 4 O at 2.23 Å [BiO₄, all to one side, with angles of 74, 78 and 121°]. O has 2 Bi at 2.23 Å and 2 Pb at 2.44 Å. Cl has 4 Pb (2 at 3.29 and 2 at 3.38 Å). The shortest Bi–Bi distance is 3.56 Å, Pb–Bi 3.73 Å and Pb–Pb 3.86 Å.", "Formation energy: −1.428 eV per atom, from fcc Pb (space group Fm-3m), rhombohedral Bi (space group R-3m), O₂ molecules and Cl₂ molecules.", "Magnetism: no moments survive from a start with parallel spins.", "Band gap (r²SCAN): 2.56 eV, indirect, from a point near k = (0.08, 0, 0.17) to Γ. At their nearest, the two edges' k-points lie 0.21 Å⁻¹ apart. The least direct gap is 2.57 eV, at Γ. Spin–orbit coupling, which is left out, may narrow this gap. In our tests on 266 insulators with bismuth, pooled over methods from PBE and r²SCAN to hybrids and G₀W₀, it took 0.45 eV off the gap in the median, and up to 1.7. Here k is in the reciprocal axes of the conventional cell."]}, "run_times": {"this_calculation": ["VASP, r²SCAN single point (10 atoms, 36 k-points, spin-polarised, light settings): 2.8 min on 4 vCPUs (AMD EPYC).", "The learned potential PET-OMat, finite-difference Hessian to precondition DFT's relaxation, 2 runs (10 atoms): 8 to 9 s each on 4 vCPUs (AMD EPYC).", "VASP, r²SCAN relaxation (10 atoms, 36 k-points, 4 steps): 7.4 min on 4 vCPUs (AMD EPYC).", "VASP, r²SCAN relaxation (10 atoms, 120 k-points, 3 steps): 3.6 min on 16 vCPUs (Intel Xeon).", "VASP, r²SCAN single point with band energies (10 atoms, 48 k-points, bands at 102 k-points): 8.8 min on 4 vCPUs (AMD EPYC).", "Together these used 2.2 vCPU-hours."]}}